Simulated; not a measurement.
{"formula": "Na2CuF4", "space_group": "P2_1/c", "property": "lattice thermal conductivity", "of": {"temperature_K": 600}, "method": {"name": "the phonons' Boltzmann equation with three-phonon, four-phonon and isotope scattering but none by spins, and wave-like tunnelling between branches, on forces from r²SCAN", "program": "The DFT code, phono3py 4.13 and FourPhonon 1.3, with our own scripts for the force constants", "known_error": "In our tests near 300 K, some in PBEsol, crystals that were too anharmonic for this method or had imaginary modes came out at 0.3 to 4 times the measured value."}, "notes": ["The forces are those of the ferromagnetic state that was calculated, at 0 K. Heat that the spins carry is left out, and so is their scattering of phonons. That scattering would lower the lattice's part, above all where the spins are disordered. In our test at 300 K, MnF₂, MnO and MnTe, and NiO and Fe₂O₃ with a U, came out at 0.7 to 1.4 times their measured conductivities, but Cr₂O₃ at 3.4 times.", "An element's sites are numbered in the order in which the structure lists them.", "Wavevectors q are in the reciprocal axes of the conventional cell.", "The remaining notes are on the crystal's structure and ground state.", "r²SCAN can choose the wrong magnetic order, or give one to a crystal that really has none."], "caution": "Some of these results are doubtful; see the notes after them.", "structure": {"cell": {"a": 3.271, "b": 9.197, "c": 5.592, "beta": 92.47}, "sites": [["Na", "4e", 0.4847, 0.1825, 0.5828], ["Cu", "2a", 0, 0, 0], ["F", "4e", 0.0103, 0.6918, 0.6254], ["F", "4e", 0.4243, 0.0503, 0.2354]], "relaxed_in": "r²SCAN", "starting_structure": "a measured one from the Crystallography Open Database"}, "values": {"conductivity_W_per_m_K": null}, "ground_state": {"method": "r²SCAN", "program": "dft", "energy_above_hull_meV_per_atom": 0, "magnetic_order": "ferromagnetic", "kind_of_order_is_decided_in_this_method": false}, "notes_on_the_results": {"notes": ["The conductivity isn't settled, since in displacements as large as thermal motion's at 600 K the cubic forces are 35.0% of the harmonic ones, and we trust force constants of the lattice at rest only up to 30%. The fitted force constants give no imaginary phonon.", "Its phonons' widths are on average 13.6% of their frequencies, where we trust this perturbation theory only up to 8%. Without four-phonon scattering, whose calculated rates are unsure once they are so high, the mean width would be 7.7%. The solution itself came to 1.32 W/(m K), as a mean over directions. That and the figures below may be far off, and count as no values. In our tests, crystals that were too anharmonic mostly came out at 0.4 to 0.9 times their measured conductivities, but CuI at 4 times. The force constants were fitted to the forces in 100 randomly displaced supercells, with Born charges found by perturbation theory with PBEsol+U, on the crystal as relaxed in that, with a U of 7 eV on Cu.", "By direction, the solution came to 1.36 W/(m K) along a, 1.30 along b and 1.26 along c, and its principal values are 0.92, 1.30 and 1.73. The lowest lies 40° from c.", "The heat capacity is 3.33 MJ/(m³ K). In displacements as large as classical thermal motion's, the cubic forces are 35% of the harmonic ones. The strongest bonds set that figure, which says little of a loosely held atom. Over all the modes, most of which carry little heat, the phonons' widths are on average 13.6% of their frequencies, and would be 7.7% without four-phonon scattering. Four-phonon collisions make 26% of the scattering of those that carry the heat.", "Half of the heat is carried by phonons below 64 cm⁻¹, and nine tenths below 241, in a spectrum that reaches 537 and whose widest gap runs from 372 to 425. Half is carried by free paths of over 2.7 nm, in modes that hold 1.2% of the heat capacity. Half is carried by phonons that are faster than 2.5 km/s, and half by those that live longer than 0.98 ps. These medians follow whichever modes still carry the heat, so more scattering can raise them.", "By frequency, in steps of 50 cm⁻¹ from zero, the shares of the heat are 37, 33, 11, 5, 4, 3 and 2%, with 4% above 350. By branch, counted from the lowest at each wavevector, the first 6 carry 19, 24, 21, 6, 5 and 2%, and the other 36 together 23%.", "These are the 8 modes with the largest shares of the heat on this mesh of 585 wavevectors, each with its number of equivalent wavevectors, its frequency, speed and lifetime, and their joint share: branch 3 at q = (0, 0, 1/9), ×2, 35 cm⁻¹, 5.3 km/s, 5.5 ps, 2.8%; branch 3 at q = (1/13, 0, 0), ×2, 38 cm⁻¹, 4.9 km/s, 4.9 ps, 2.8%; branch 1 at q = (0, 1/5, 0), ×2, 20 cm⁻¹, 2.7 km/s, 14 ps, 2.2%; branch 2 at q = (1/13, 0, 0), ×2, 22 cm⁻¹, 2.9 km/s, 9.4 ps, 1.9%; branch 3 at q = (0, 1/5, 1/9), ×4, 50 cm⁻¹, 5.0 km/s, 2.0 ps, 1.8%; branch 3 at q = (1/13, 1/5, 0), ×4, 53 cm⁻¹, 4.9 km/s, 2.0 ps, 1.7%; branch 3 at q = (0, 1/5, 0), ×2, 34 cm⁻¹, 4.6 km/s, 3.8 ps, 1.7%; branch 2 at q = (1/13, 0, −1/9), ×2, 28 cm⁻¹, 2.7 km/s, 11 ps, 1.6%. The modes nearest Γ also stand for the longer waves that the mesh misses, so their shares, and those of the lowest frequencies, depend on the mesh. The four-phonon rates are sampled at random, so the lifetime and share of a mode that is scattered mostly that way can be far off.", "It would be 25% higher without four-phonon scattering, the same with one isotope of each element, and the same by relaxation times, which treat every collision as resisting the flow. Tunnelling between modes gives 43% of it, or 0.57 W/(m K), which is left out of the shares of the heat above. Our own correction for the longest sound waves, which phono3py's mesh samples poorly, gives 7% of the conductivity. In grains of 100 nm, whose walls scatter every phonon, it is 1.26 W/(m K), or 95% as much. That includes 0.57 W/(m K) of tunnelling, which was calculated again with the walls' scattering added to the modes' widths. Of the heat in those grains, tunnelling aside, half is carried below 68 cm⁻¹ and nine tenths below 251, and the lowest three branches carry 61%. With tunnelling, the conductivity within such a grain is 1.30 W/(m K) along a, 1.24 along b and 1.20 along c. Tunnelling isn't calculated again for the mean values without four-phonon scattering and with one isotope of each element, but is held at 0.57 W/(m K).", "By the fitted force constants, the lowest optical mode at Γ is 89 cm⁻¹, with 59% of its kinetic energy on Cu and 36% on F (29% on F2); and the lowest mode of the waves that double the cell, at q = (0, 1/2, 0), is 49 cm⁻¹, with 40% of its kinetic energy on F (21% on F1 and 18% on F2), 35% on Cu and 26% on Na. A mode can be low because its atoms are heavy, so these shares needn't show which atom is held most loosely.", "At 600 K its phonons are strongly damped. Heat then also shifts their frequencies, which is left out, and can change the value by a third or more.", "A separate calculation of its harmonic spectrum, by frozen waves, found no imaginary mode at its own wavevectors.", "The remaining notes are on the crystal's structure and ground state.", "Learned potentials relaxed some other structures of this formula and put them higher, and DFT didn't calculate them, so one may still be lower.", "The magnetic order is undecided, since the lowest states are too close to rank with confidence.", "The gap depends on the order: in r²SCAN and on the same k-points, another state, with opposed spins and no net moment, has a gap that is 0.11 eV wider.", "Without a U, the gap in r²SCAN of a compound with moments on an open d shell can be several times too narrow."]}, "run_times": {"this_property": ["Drawing of randomly displaced supercells: 2 s on 4 vCPUs (AMD EPYC).", "r²SCAN single point, 104 runs (spin-polarised): from 11 s (56 atoms, 10 k-points) to 36 s (70 atoms, 12 k-points) on 16 vCPUs (AMD EPYC), summing to 37 min.", "PBEsol+U single point, 4 runs (14 atoms, spin-polarised): from 9 s to 11 s (both of those: 36 k-points, light settings) on 4 vCPUs (AMD EPYC), summing to 42 s.", "PBEsol+U single point (14 atoms, 240 k-points, spin-polarised): 12 s on 16 vCPUs (AMD EPYC).", "PBEsol+U search for the lowest filling of the orbitals, 2 runs (14 atoms, 20 k-points, spin-polarised, light settings): 7 to 21 s each on 4 vCPUs (AMD EPYC).", "PBEsol+U relaxation (14 atoms, 56 k-points, spin-polarised, 5 steps): 11 s on 16 vCPUs (AMD EPYC).", "PBEsol+U single point with band energies, 2 runs (14 atoms, 240 k-points, spin-polarised): 13 s (bands at 30 k-points) and 18 s (bands at 146 k-points) on 16 vCPUs (AMD EPYC).", "PBEsol+U DFPT permittivity and Born charges with their ground state (14 atoms, 56 k-points, further k-points of its own for the field's response, spin-polarised): 24 s on 16 vCPUs (AMD EPYC).", "phono3py and FourPhonon, phonon Boltzmann transport with three-phonon scattering and randomly sampled four-phonon processes, after a fit of force constants to given forces (14 atoms, 585 three-phonon q-points): 17 min on 16 vCPUs (AMD EPYC).", "Together these used 15 vCPU-hours."]}}